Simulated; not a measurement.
{"formula": "SrYIn2", "space_group": "P4/mmm", "property": "plasma frequency and Fermi velocity", "method": {"name": "r²SCAN", "program": "The DFT code and BoltzTraP2 26.3.1", "known_error": "In our tests on 28 metals, its plasma frequencies missed the measured ones by 13% in the median and were mostly too high, most of all in the magnets Fe and FeSn, at 1.7 and 2.6 times the measured."}, "notes": ["BoltzTraP2 interpolated the bands from 168 irreducible k-points. The sums over the Fermi surface are at 300 K, without spin–orbit coupling. The plasma frequency is Drude's, unscreened. All electrons are taken to have one mean free path λ, which isn't calculated. Correlations that make electrons heavier are left out."], "values": {"plasma_frequency_eV": 4.28, "rms_fermi_velocity_1e5_m_per_s": 6.18, "resistivity_times_mean_free_path_1e-16_ohm_m2": 18.1, "lowest_plasma_frequency_eV": 3.91, "highest_plasma_frequency_eV": 4.46, "resistivity_times_mean_free_path_along_best_axis_1e-16_ohm_m2": 17.2, "resistivity_times_mean_free_path_along_worst_axis_1e-16_ohm_m2": 20.1}, "structure": {"cell": {"a": 3.903, "c": 7.805}, "sites": [["Sr", "1a", 0, 0, 0], ["Y", "1b", 0, 0, 0.5], ["In", "2h", 0.5, 0.5, 0.2788]], "relaxed_in": "r²SCAN", "starting_structure": "a calculated one from the Alexandria database"}, "ground_state": {"method": "r²SCAN", "program": "dft", "energy_above_hull_meV_per_atom": 18, "magnetic_order": "none"}, "notes_on_the_results": {"notes": ["The plasma frequency is 4.46 eV in the ab plane and 3.91 along c, with a root mean square of 4.28. On their own k-mesh, these sums have 0.55 states per eV and atom at the Fermi level.", "The resistivity times λ is 17.2 × 10⁻¹⁶ Ω m² in the ab plane and 20.1 along c, with a harmonic mean of 18.1."]}, "run_times": {"this_property": ["r²SCAN single point with band energies, 3 runs (4 atoms, 384 k-points): from 7 s (bands at 72 k-points) to 13 s (bands at 320 k-points) on 4 vCPUs (AMD EPYC), summing to 27 s.", "BoltzTraP2, band interpolation and Boltzmann transport, 2 runs (4 atoms, 5 bands): 10 s (168 irreducible k-points) and 14 s (72 irreducible k-points) on 4 vCPUs (AMD EPYC).", "Together these used 3.4 vCPU-minutes."]}}